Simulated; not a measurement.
{"formula": "LaAgSe2", "space_group": "Pm", "property": "effective masses", "method": {"name": "r²SCAN+rVV10 without spin–orbit coupling or phonons, as the bare bands' conductivity masses, averaged over each edge's carriers at 300 K", "program": "The DFT code and BoltzTraP2 26.3.1"}, "notes": ["A carrier's mass is the harmonic mean over directions.", "The distance to the next band is the least at one k-point, among the states within 0.1 eV of the edge.", "Coordinates of k are in the reciprocal axes of the conventional cell.", "The remaining notes are on the crystal's structure and ground state.", "r²SCAN+rVV10 puts Cu's and Ag's filled d levels too high, so such a compound's gap is typically 0.6 to 1.1 eV too narrow, and can close."], "caution": "Some of these results are doubtful; see the notes after them.", "structure": {"cell": {"a": 4.017, "b": 4.609, "c": 5.703, "beta": 104.19}, "sites": [["Ag", "1a", 0, 0, 0], ["La", "1b", 0.0301, 0.5, 0.4795], ["Se", "1a", 0.4848, 0, 0.3992], ["Se", "1b", 0.7157, 0.5, 0.8987]], "relaxed_in": "r²SCAN+rVV10", "starting_structure": "a calculated one from the Alexandria database"}, "values": {"electron_mass_mₑ": 0.42, "electron_masses_by_direction_mₑ": {"at 7° from a": 0.25, "along b": 0.49, "at 7° from the normal to the ab plane": 0.88}, "electron_density_of_states_mass_mₑ": 0.46, "effective_density_of_conduction_states_at_300_K_per_cm3": 7.8e+18, "conduction_bottom_at": "zone-boundary point k = (0, 0, 0.5)", "distance_to_the_next_conduction_band_eV": 1.78, "hole_mass_mₑ": 0.59, "hole_masses_by_direction_mₑ": {"at 10° from the normal to the ab plane": 0.24, "along b": 1.4, "at 10° from a": 3.7}, "hole_density_of_states_mass_mₑ": 1.1, "effective_density_of_valence_states_at_300_K_per_cm3": 2.9e+19, "valence_top_at": "zone-boundary point k = (0, 0.5, 0.5)", "distance_to_the_next_valence_band_eV": 0.95}, "ground_state": {"method": "r²SCAN+rVV10", "program": "dft", "energy_above_hull_meV_per_atom": 111, "magnetic_order": "none"}, "notes_on_the_results": {"notes": ["The gap of these bands, 0.30 eV, is well under HSE06's with spin–orbit coupling, 0.58, so a light band's mass is probably too light.", "The remaining notes are on the crystal's structure and ground state.", "The crystal's relaxation moved far from the starting structure.", "Another structure of this formula, one built by analogy with a form of LaCuSe₂, in space group P2_1/c, lies 111 meV per atom below the crystal."], "on_the_method": {"known_error": "These bands' gap is far from HSE06's, which our tests don't cover, and a light band's mass can then be off by a factor of two or more."}}, "run_times": {"this_property": ["r²SCAN+rVV10 single point with band energies, 3 runs (4 atoms, 224 k-points): from 23 s (bands at 158 k-points) to 35 s (bands at 298 k-points) on 4 vCPUs (Intel Xeon), summing to 84 s.", "r²SCAN+rVV10 single point with band energies, 2 runs (4 atoms, 224 k-points, bands at 320 k-points): 8 to 11 s each on 16 vCPUs.", "BoltzTraP2, band interpolation and Boltzmann transport (4 atoms, 2 bands, 672 irreducible k-points): 8 s on 4 vCPUs (Intel Xeon).", "Together these used 11 vCPU-minutes."]}}